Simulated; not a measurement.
{"formula": "Sc6NiPd5", "space_group": "Immm", "property": "orbital make-up of the electronic states", "method": {"name": "r²SCAN, with Löwdin's projections of the states", "program": "our DFT code", "known_error": "In our tests on 61 crystals, our DFT code and VASP agreed within 0.05 eV on a centre and 1 point on a share nine times in ten, but another choice of orbitals often changes a share by 10 to 60% of itself, and typically moves a centre by 0.1 eV, or by 0.3 for an early metal's d and 0.7 for a metal's p."}, "notes": ["Our DFT code projects the states on free atoms' orbitals, made orthogonal by Löwdin's method, and our own script averages over energy, so counts and shares are approximate.", "A shell's centre is the mean energy of the middle 80% of its filled states, over all its element's atoms, and its marks are the means around their 10% and 90% points. Its count includes its share of the bonds, so a formally empty shell has one too.", "Energies are from the Fermi level, and states are counted down to −12 eV, or −17 for Sc 3d. A shell may have gaps between its marks, so its centre is a mean and needn't be a level. Weight in a distant band can pull a mark far out, and the centre too.", "Densities of states are of both spins, and are converged to about 5%, except beside narrow peaks and in dips. Those at the Fermi level are averaged over about 0.1 eV, so beside a steep edge they take in its tail.", "The rest of the states lies in shells that aren't named, such as most elements' outer s, or in no orbital, as between the atoms. Most metals' empty p shells aren't projected on, so their neighbours' counts and shares take in part of that weight.", "The d shell of Sc is wide enough to take in part of the neighbours' states, so its weight in the filled states and at the Fermi level can be too high."], "values": {"filled_shells": {"Sc 3d": {"electrons_per_atom": 1.8, "centre_eV": -2.42, "lower_mark_eV": -4.5, "upper_mark_eV": -0.3}, "Ni 3d": {"electrons_per_atom": 8.9, "centre_eV": -1.96, "lower_mark_eV": -2.7, "upper_mark_eV": -1.2}, "Pd 4d": {"electrons_per_atom": 9.3, "centre_eV": -3.77, "lower_mark_eV": -4.6, "upper_mark_eV": -2.6}}, "states_at_the_fermi_level_per_eV_per_atom": 0.6, "mean_states_per_eV_per_atom_in_ranges_from_the_fermi_level": {"−1.5 to 0 eV": 0.5, "−0.3 to 0 eV": 0.55, "0 to 0.3 eV": 0.69, "0 to 1.5 eV": 1.1}, "shares_at_the_fermi_level_percent": {"Sc 3d": 52, "Pd 4d": 13, "Ni 3d": 7, "the rest": 29}, "states_at_the_fermi_level_per_eV_per_atom_of_its_element": {"Sc 3d": 0.63, "Ni 3d": 0.48, "Pd 4d": 0.18}}, "structure": {"cell": {"a": 4.626, "b": 6.552, "c": 13.864}, "sites": [["Sc", "4g", 0, 0.2433, 0], ["Sc", "8l", 0, 0.2535, 0.3366], ["Ni", "2b", 0, 0.5, 0.5], ["Pd", "2c", 0.5, 0.5, 0], ["Pd", "4i", 0, 0, 0.1679], ["Pd", "4j", 0.5, 0, 0.3323]], "relaxed_in": "r²SCAN", "starting_structure": "a calculated one from the Alexandria database"}, "ground_state": {"method": "r²SCAN", "program": "our DFT code", "energy_above_hull_meV_per_atom": 5, "magnetic_order": "none"}, "notes_on_the_results": {"notes": ["Within 1.5 eV of the Fermi level the density of states, per eV and atom and averaged over about 0.1 eV, is highest (1.98) at +1.10 eV. It stays above half of that from +0.68 to +1.33 eV. Within 1.5 eV of the Fermi level it is lowest (0.40) at −1.10 eV."]}, "run_times": {"this_property": ["Our DFT code, r²SCAN single point with density of states (12 atoms, 8×8×8 k-mesh, 15×15×15 k-mesh for the density of states): 57 s on 16 vCPUs (AMD EPYC)."]}}